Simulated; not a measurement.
{"formula": "Sr2La2MgTi3O12", "space_group": "P1", "property": "orbital make-up of the electronic states", "method": {"name": "r²SCAN, with Löwdin's projections of the states", "program": "our DFT code", "known_error": "In our tests on 61 crystals, our DFT code and VASP agreed within 0.05 eV on a centre and 1 point on a share nine times in ten, but another choice of orbitals often changes a share by 10 to 60% of itself, and typically moves a centre by 0.1 eV, or by 0.3 for an early metal's d and 0.7 for a metal's p."}, "notes": ["Our DFT code projects the states on free atoms' orbitals, made orthogonal by Löwdin's method, and our own script averages over energy, so counts and shares are approximate.", "A shell's centre is the mean energy of the middle 80% of its filled states, over all its element's atoms, and its marks are the means around their 10% and 90% points. Its count includes its share of the bonds, so a formally empty shell has one too.", "What a shell has below the lowest energy that is counted, as in the 2s bands of N, O and F, is left out, so its count can be short.", "Energies are from the valence-band top, and states are counted down to −12 eV. A shell may have gaps between its marks, so its centre is a mean and needn't be a level. Weight in a distant band can pull a mark far out, and the centre too.", "The shares of the highest filled and the lowest empty state are means over any states that are degenerate with them. Those within 0.3 eV can differ, since a flatter band nearby can outweigh that state.", "The rest of the states lies in shells that aren't named, such as most elements' outer s, or in no orbital, as between the atoms. Most metals' empty p shells aren't projected on, so their neighbours' counts and shares take in part of that weight.", "The empty d shell of Sr is projected on for the shares, and not for the counts.", "The d shells of Sr and La are wide enough to take in part of the neighbours' states, so their weight in the filled states can be too high.", "The f shell of La is empty in the free atom, so its count is mixed in from other states, and its weight in the filled states depends much on the projection.", "The remaining notes are on the crystal's structure and ground state.", "The gap in r²SCAN is typically 20 to 30% too narrow, by our tests."], "values": {"filled_shells": {"La 5d": {"electrons_per_atom": 1.1, "centre_eV": -2.59, "lower_mark_eV": -4.0, "upper_mark_eV": -0.9}, "La 4f": {"electrons_per_atom": 0.2, "centre_eV": -1.6, "lower_mark_eV": -3.3, "upper_mark_eV": -0.5}, "Ti 3d": {"electrons_per_atom": 2.0, "centre_eV": -3.14, "lower_mark_eV": -4.2, "upper_mark_eV": -1.6}, "O 2p": {"electrons_per_atom": 5.0, "centre_eV": -2.02, "lower_mark_eV": -3.8, "upper_mark_eV": -0.5}}, "shares_within_0.3_eV_of_the_valence_band_top_percent": {"O 2p": 94, "Sr 4d": 1, "La 5d": 1, "Ti 3d": 1, "La 4f": 1, "the rest": 2}, "shares_within_0.3_eV_of_the_conduction_band_bottom_percent": {"Ti 3d": 90, "O 2p": 6, "La 5d": 1, "La 4f": 1, "Sr 4d": 1, "the rest": 1}, "shares_of_the_highest_filled_state_percent": {"O 2p": 95, "Sr 4d": 2, "La 5d": 1, "La 4f": 1, "the rest": 1}, "shares_of_the_lowest_empty_state_percent": {"Ti 3d": 92, "O 2p": 4, "La 5d": 1, "La 4f": 1, "Sr 4d": 1}}, "structure": {"cell": {"a": 5.549, "b": 5.56, "c": 7.825, "alpha": 89.96, "beta": 89.98, "gamma": 90}, "sites": [["Sr", "1a", 0, 0, 0], ["Sr", "1a", 0.4732, 0.4988, 0.4889], ["La", "1a", 0.5013, 0.4953, 0.007], ["La", "1a", 0.9615, 0.988, 0.4812], ["Mg", "1a", 0.4858, 0.9971, 0.2435], ["Ti", "1a", 0.4775, 0.9972, 0.7426], ["Ti", "1a", 0.9812, 0.4954, 0.7452], ["Ti", "1a", 0.9892, 0.4964, 0.2441], ["O", "1a", 0.2049, 0.7661, 0.2789], ["O", "1a", 0.217, 0.7706, 0.7076], ["O", "1a", 0.2588, 0.2819, 0.2138], ["O", "1a", 0.2625, 0.2714, 0.7755], ["O", "1a", 0.4832, 0.9278, 0.9831], ["O", "1a", 0.5094, 0.0486, 0.5049], ["O", "1a", 0.7313, 0.7333, 0.7146], ["O", "1a", 0.7273, 0.7217, 0.2697], ["O", "1a", 0.7557, 0.2409, 0.7787], ["O", "1a", 0.7638, 0.2391, 0.2147], ["O", "1a", 0.9906, 0.5508, 0.9903], ["O", "1a", 0.9925, 0.4306, 0.4983]], "relaxed_in": "r²SCAN", "starting_structure": "a calculated one from the Materials Project"}, "ground_state": {"method": "r²SCAN", "program": "our DFT code", "energy_above_hull_meV_per_atom": 16, "magnetic_order": "none"}, "run_times": {"this_property": ["Our DFT code, r²SCAN single point with density of states, 2 runs (20 atoms, 100 k-points, 700-point k-mesh for the density of states): 2.1 min each on 16 vCPUs (AMD EPYC).", "Of these, the runs added for the analysis of the shells (methods run: r²SCAN) used 34 vCPU-minutes.", "Of these, the runs added for the analysis of the band edges (methods run: r²SCAN) used 33 vCPU-minutes.", "A calculation may also rest on runs that weren't added for it."]}}